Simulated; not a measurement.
{"formula": "MnZr4S8", "space_group": "R-3m", "property": "altermagnetism and spin splitting", "method": {"name": "r²SCAN", "program": "dft", "known_error": "Its classing of a given order agreed with a second analysis for all 137 antiferromagnets in our tests, so it is as sure as the calculated order and structure."}, "notes": ["The remaining notes are on the crystal's structure and ground state.", "Without a U, r²SCAN can turn an insulating sulfide or selenide with moments into a metal, as r²SCAN did GaV₄S₈ in our tests, though most such metals had no gap in HSE06 either.", "r²SCAN can give a metal moments that are too large, or that the real one lacks, and can choose the wrong order."], "values": {"is_altermagnet": false, "largest_spin_moment_within_a_sphere_μB": 4.27}, "structure": {"cell": {"a": 7.28, "c": 18.226}, "sites": [["Mn", "3a", 0, 0, 0], ["Zr", "3b", 0, 0, 0.5], ["Zr", "9d", 0.5, 0, 0.5], ["S", "6c", 0, 0, 0.2467], ["S", "18h", 0.1663, 0.8337, 0.0833]], "relaxed_in": "r²SCAN", "starting_structure": "a calculated one from the Alexandria database"}, "ground_state": {"method": "r²SCAN", "program": "dft", "energy_above_hull_meV_per_atom": 26, "magnetic_order": "antiferromagnetic"}, "notes_on_the_results": {"notes": ["In the calculated order, spins are opposed in 2/3 of the Mn–Mn pairs at 7.28 Å and in 1/3 at 7.39 Å. The real crystal's pattern can be another.", "It isn't an altermagnet, since a translation takes one spin's atoms to the other's, which makes the two spins' bands the same at every k-point. None of the orders that were searched is one."]}}